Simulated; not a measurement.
{"formula": "CeFe2P2", "space_group": "I4/mmm", "property": "magnetocrystalline anisotropy and orbital moments", "method": {"name": "r²SCAN with spin–orbit coupling, by second variation with a local stand-in for r²SCAN's exchange–correlation kernel in the spins' response", "program": "dft", "known_error": "Our tests hardly cover such a crystal, and so don't give its error."}, "notes": ["None of the figures below is given as a value, since its Ce has a 4f moment, which semilocal functionals spread into a band, so that in our tests on CeRh₃B₂ and CePd₂Al₃, of three such metals, PBE's easy direction was wrong.", "The finest k-mesh has 2,592 points, with 91 empty bands and a smearing of 0.1 eV.", "In the calculated order, Fe spins are opposed in all of the Fe–Fe pairs at 2.71 Å and in none at 3.83 Å. In the calculated order, Ce spins are parallel out to 5.41 Å, and opposed in all of the Ce–Ce pairs at 5.80 Å and in none at 7.66 Å. The real crystal's pattern can be another.", "The remaining notes are on the crystal's structure and ground state.", "r²SCAN leaves the 4f electron of trivalent Ce at the Fermi level, which can make an insulator a metal. A partly filled 4f shell has several states in r²SCAN, and a calculation can end in one that is up to 0.1 eV per atom above the lowest. r²SCAN puts the magnetic metals Cr, Fe and Co too low in energy beside many of their compounds, so one that has been made can seem unstable, most of all where that element is among its competing phases.", "In square sheets of Fe in tetrahedra, r²SCAN gives moments that are too large, and often a gap. Real crystals with such sheets are mostly metals, with smaller moments or, as in FeSe and LiFeAs, no magnetic order.", "r²SCAN can give a metal moments that are too large, or that the real one lacks, and can choose the wrong order."], "caution": "The crystal's structure or ground state is in some doubt; see the notes after the results.", "values": {"anisotropy_constant_MJ_per_m3": null}, "structure": {"cell": {"a": 3.828, "c": 10.26}, "sites": [["Ce", "2a", 0, 0, 0], ["Fe", "4d", 0, 0.5, 0.25], ["P", "4e", 0, 0, 0.3565]], "relaxed_in": "r²SCAN", "starting_structure": "a calculated one from the Materials Project"}, "ground_state": {"method": "r²SCAN", "program": "dft", "energy_above_hull_meV_per_atom": 28, "magnetic_order": "antiferromagnetic", "kind_of_order_is_decided_in_this_method": false}, "notes_on_the_results": {"notes": ["Spin–orbit coupling is added to the collinear state by second variation. In r²SCAN the spin moments within atomic spheres are Ce ±0.65, Fe ±1.13 μB. The magnetic atoms are taken to be those of Ce and Fe.", "The easiest direction comes out as b. Spins along c cost 0.114 meV per magnetic atom more, and along a, the hardest, 0.377. The barrier between the first two is K = 0.73 MJ/m³, to within about 0.04 from the k-points and their smearing. The order has less symmetry than the crystal, and these directions are for one of its domains.", "Orbital moments within atomic spheres, in second variation, with the spins along b and then along c, and positive where parallel to the atom's spin: Ce −0.189 and −0.233; Fe 0.036 and 0.035 μB.", "The remaining notes are on the crystal's structure and ground state.", "The magnetic order is undecided, since the lowest states are too close to rank with confidence."]}, "run_times": {"this_property": ["r²SCAN single point with force-theorem magnetic anisotropy, 2 runs (10 atoms, 324 k-points, spin-polarised): 3.6 min and 5.4 min (2,592-point k-mesh for the non-self-consistent bands) on 16 vCPUs (AMD EPYC).", "pymatgen, Ewald sums of magnetic dipoles: 1 s on 4 vCPUs (Intel Xeon).", "Together these used 2.4 vCPU-hours."]}}